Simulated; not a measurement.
{"formula": "CuAu5Ga2", "space_group": "Pbam", "property": "relaxed structure and formation energy", "method": {"name": "r²SCAN", "program": "dft", "known_error": "On alloys and other crystals with few anions or none in our tests, it missed measured formation enthalpies by 0.05 eV per atom and volumes by 1.5% on average. Its competing phases and elements may have used any of our builds. Put on one zero, their energies agreed within 0.13 meV per atom in nine of ten, but about one magnetic run in fifty ended in another state."}, "notes": ["The values with spin–orbit coupling rest on a further run, with no atom moved. All the others leave it out.", "The hull is built from a list of measured and predicted phases of these elements, in the same method. Most of those were relaxed by a learned potential and then loosely by DFT, which in a few left the potential's cell as it was.", "In our tests the cohesive energies of 22 transition metals missed by 0.4 eV per atom on average, and a compound carries its elements' errors in proportion.", "The states at the Fermi level are averaged over about 0.1 eV.", "A label such as Au1 counts that element's sites, in the structure's order.", "The formation energy is relative to fcc Cu, fcc Au and α-Ga.", "Our list of phases has no other structure of this formula, so none was compared."], "structure": {"cell": {"a": 5.631, "b": 10.333, "c": 4.647}, "sites": [["Cu", "2a", 0, 0, 0], ["Au", "2c", 0, 0.5, 0], ["Au", "4g", 0.2053, 0.2481, 0], ["Au", "4h", 0.197, 0.0897, 0.5], ["Ga", "4h", 0.1764, 0.352, 0.5]], "relaxed_in": "r²SCAN", "before_relaxation": {"source": "a calculated one from the Alexandria database", "space_group": "Pbam", "cell": {"a": 5.571, "b": 10.584, "c": 4.737}, "sites": [["Cu", "2a", 0, 0, 0], ["Au", "2c", 0, 0.5, 0], ["Au", "4g", 0.2202, 0.2499, 0], ["Au", "4h", 0.1935, 0.0939, 0.5], ["Ga", "4h", 0.1832, 0.3552, 0.5]]}}, "values": {"formation_energy_eV_per_atom": -0.074, "energy_above_hull_meV_per_atom": 61, "cohesive_energy_eV_per_atom": 3.41, "band_gap_eV": 0.0, "states_at_fermi_level_per_eV_per_atom": 0.26, "unenhanced_sommerfeld_coefficient_mJ_per_K2_per_mol_of_atoms": 0.6, "density_g_per_cm3": 14.59, "volume_Å3_per_atom": 16.9, "magnetic_order": "none", "formation_energy_with_spin_orbit_eV_per_atom": -0.083, "band_gap_with_spin_orbit_eV": 0.0, "states_at_fermi_level_with_spin_orbit_per_eV_per_atom": 0.26, "dimensions_of_bonding": 3, "is_polar": false, "nearest_neighbours_Å": {"Au–Ga": 2.56, "Cu–Au": 2.74}, "neighbours": {"Cu": "10 Au at 2.74 to 3.09 Å and 4 Ga at 3.33 Å", "Au1": "2 Cu at 2.82 Å, 8 Au (2 at 2.85, 4 at 3.03 and 2 at 3.05 Å) and 4 Ga at 2.95 Å", "Au2": "2 Ga at 2.56 Å, 2 Cu at 2.81 and 3.09 Å and 6 Au at 2.82 to 3.05 Å", "Au3": "4 Ga at 2.56 to 2.99 Å, 2 Cu at 2.74 Å and 5 Au (2 at 2.84, 1 at 2.89 and 2 at 3.03 Å)", "Ga": "8 Au at 2.56 to 2.99 Å and 2 Cu at 3.33 Å"}, "shortest_distances_of_other_pairs_Å": {"Ga–Ga": 3.52}, "lowest_mixture_of_other_formulas": [{"formula": "Au3Ga2", "space_group": "Pnma", "share_of_atoms": 0.625, "formation_energy_eV_per_atom": -0.187, "structure_is_from": "Alexandria"}, {"formula": "CuAu2", "space_group": "I4/mmm", "share_of_atoms": 0.375, "formation_energy_eV_per_atom": -0.046, "structure_is_from": "Alexandria"}], "energy_above_that_mixture_meV_per_atom": 61}, "notes_on_the_results": {"notes": ["DFT reaches this structure both by itself and after a learned potential has taken the relaxation's first steps. No distortion of lower symmetry was looked for, except any that an order of spins or orbitals brings, so the crystal may be unstable against one.", "No lower state came from starting with parallel spins."]}, "run_times": {"relaxation_and_ground_state": ["The learned potential PET-MAD, first guess at the structure, which DFT may not use (16 atoms): 11 s on 4 vCPUs (AMD EPYC).", "r²SCAN single point, 3 runs (16 atoms): from 17 s (40 k-points, spin-polarised) to 25 s (120 k-points, light settings) on 4 vCPUs (AMD EPYC), summing to 60 s.", "r²SCAN single point, 3 runs (16 atoms): from 9 s (120 k-points, spin-polarised, light settings) to 21 s (336 k-points) on 16 vCPUs (Intel Xeon), summing to 40 s.", "r²SCAN relaxation, 2 runs (16 atoms): 13 s (60 k-points, 5 steps) and 31 s (168 k-points, 7 steps) on 16 vCPUs (Intel Xeon).", "r²SCAN single point with band energies (16 atoms, 168 k-points, bands at 174 k-points): 49 s on 16 vCPUs (Intel Xeon).", "r²SCAN single point with density of states (16 atoms, 105 k-points, 840-point k-mesh for the density of states): 12 s on 16 vCPUs (Intel Xeon).", "r²SCAN+SOC single point with density of states (16 atoms, 105 k-points, 840-point k-mesh for the density of states): 70 s on 16 vCPUs (Intel Xeon).", "Together these used 62 vCPU-minutes."]}}